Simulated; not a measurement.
{"formula": "C14H12CuN4O4", "space_group": "C2/c", "property": "relaxed structure and formation energy", "method": {"name": "r²SCAN+rVV10", "program": "dft", "known_error": "On molecular and organic crystals with hydrogen in our tests, none with a Hubbard U, it put 14 formation energies 0.1 eV per atom below their measured enthalpies, and made volumes 5% too small, on average. Its competing phases and elements may have used any of our builds. Put on one zero, their energies agreed within 0.13 meV per atom in nine of ten, but about one magnetic run in fifty ended in another state."}, "notes": ["The hull is built from a list of measured and predicted phases of these elements, in the same method. Most of those were relaxed by a learned potential and then loosely by DFT, which in a few left the potential's cell as it was.", "In our tests the cohesive energies of 22 transition metals missed by 0.4 eV per atom on average, and a compound carries its elements' errors in proportion.", "The formation energy leaves out zero-point energy, which matters with so much hydrogen, and in our tests those of compounds rich in N–H bonds lay 0.06 to 0.19 eV per atom below their measured enthalpies.", "An organic compound can lie far above the hull and still keep, since its bonds change only over high barriers.", "The groups are judged by their atoms' distances, and leave out bonds to metals.", "A label such as C1 counts that element's sites, in the structure's order.", "The formation energy is relative to fcc Cu, graphite, O₂ molecules, N₂ molecules and H₂ molecules.", "Our list of phases has no other structure of this formula, so none was compared.", "r²SCAN binds monovalent Cu in oxides too weakly against divalent Cu and the metal, by about 0.1 eV for each Cu atom in our test against measurement. So it makes Cu₂O unstable against CuO and Cu, though the real one is stable.", "Without a U, the gap in r²SCAN+rVV10 of a compound with moments on an open d shell can be several times too narrow.", "r²SCAN+rVV10 can choose the wrong magnetic order, or give one to a crystal that really has none."], "caution": "Some of these results are doubtful; see the notes after them.", "structure": {"cell": {"a": 21.352, "b": 5.137, "c": 13.875, "beta": 116.45}, "sites": [["Cu", "4a", 0, 0, 0], ["C", "8f", 0.0327, 0.4508, 0.1465], ["C", "8f", 0.1121, 0.0627, 0.4565], ["C", "8f", 0.1272, 0.2339, 0.1786], ["C", "8f", 0.146, 0.4358, 0.2498], ["C", "8f", 0.1835, 0.1601, 0.4792], ["C", "8f", 0.2098, 0.3867, 0.5393], ["C", "8f", 0.2241, 0.0252, 0.4402], ["O", "8f", 0.0832, 0.1111, 0.8883], ["O", "8f", 0.0854, 0.1674, 0.5133], ["N", "8f", 0.0563, 0.2456, 0.1141], ["N", "8f", 0.0858, 0.4299, 0.7284], ["H", "8f", 0.0206, 0.5182, 0.3878], ["H", "8f", 0.0822, 0.2782, 0.774], ["H", "8f", 0.1587, 0.0803, 0.1702], ["H", "8f", 0.1779, 0.4913, 0.5689], ["H", "8f", 0.1958, 0.4888, 0.3142], ["H", "8f", 0.2028, 0.1494, 0.8935]], "relaxed_in": "r²SCAN+rVV10", "before_relaxation": {"source": "a measured one from the Crystallography Open Database", "space_group": "C2/c", "cell": {"a": 21.435, "b": 5.274, "c": 14.164, "beta": 116.65}, "sites": [["Cu", "4a", 0, 0, 0], ["C", "8f", 0.0296, 0.4447, 0.1437], ["C", "8f", 0.1131, 0.0497, 0.4561], ["C", "8f", 0.1251, 0.2446, 0.1786], ["C", "8f", 0.1412, 0.4406, 0.2469], ["C", "8f", 0.1844, 0.1531, 0.4795], ["C", "8f", 0.2092, 0.3731, 0.5392], ["C", "8f", 0.2256, 0.0321, 0.4405], ["O", "8f", 0.0857, 0.117, 0.8894], ["O", "8f", 0.0864, 0.1465, 0.5125], ["N", "8f", 0.0542, 0.2468, 0.1132], ["N", "8f", 0.0811, 0.4355, 0.7238], ["H", "8f", 0.017, 0.4933, 0.3866], ["H", "8f", 0.0762, 0.322, 0.756], ["H", "8f", 0.1568, 0.1274, 0.176], ["H", "8f", 0.1821, 0.4565, 0.5656], ["H", "8f", 0.1852, 0.482, 0.2998], ["H", "8f", 0.2092, 0.1144, 0.9003]]}}, "values": {"formation_energy_eV_per_atom": -0.253, "energy_above_hull_meV_per_atom": 207, "cohesive_energy_eV_per_atom": 5.13, "band_gap_eV": 1.91, "gap_is_direct": false, "least_direct_gap_eV": 2.53, "density_g_per_cm3": 1.77, "volume_Å3_per_atom": 9.73, "magnetic_order": "ferromagnetic", "kind_of_order_is_decided_in_this_method": false, "net_moment_μB_per_formula_unit": 1.0, "covalent_groups_of_non_metals_per_formula_unit": {"C3H4N2": 2, "C8H4O4": 1}, "dimensions_of_bonding": 1, "is_polar": false, "nearest_neighbours_Å": {"N–H": 1.03, "C–H": 1.08, "C–O": 1.25, "C–N": 1.33, "C–C": 1.36, "Cu–O": 1.95}, "neighbours": {"Cu": "2 O at 1.95 Å and 2 N at 1.96 Å [CuO₂N₂ square]", "C1": "1 H at 1.08 Å and 2 N at 1.33 and 1.34 Å (N–C–N 110°)", "C2": "2 O at 1.25 and 1.28 Å (124° apart) and 1 C at 1.50 Å", "C3 and C4": "1 H at 1.08 Å, 1 C at 1.36 Å and 1 N at 1.37 to 1.38 Å (C–C–N 106 to 109°)", "C5": "3 C (1 at 1.39, 1 at 1.40 and 1 at 1.50 Å)", "C6 and C7": "1 H at 1.08 Å and 2 C at 1.39 to 1.40 Å (C–C–C 120 to 121°)", "O1": "1 C at 1.25 Å", "O2": "1 C at 1.28 Å and 1 Cu at 1.95 Å (C–O–Cu 114°)", "N1": "2 C at 1.33 and 1.38 Å (107° apart) and 1 Cu at 1.96 Å", "N2": "1 H at 1.03 Å and 2 C at 1.34 and 1.37 Å (C–N–C 108°)", "H1, H3, H4, H5 and H6": "1 C at 1.08 Å", "H2": "1 N at 1.03 Å, facing 1 O at 1.80 Å (N–H···O 159°)"}, "lowest_mixture_of_other_formulas": [{"formula": "NH4CH2O2N", "space_group": "Ibam", "share_of_atoms": 0.629, "formation_energy_eV_per_atom": -0.731, "structure_is_from": "the Materials Project"}, {"formula": "C", "share_of_atoms": 0.343}, {"formula": "Cu", "share_of_atoms": 0.029}], "energy_above_that_mixture_meV_per_atom": 207}, "measured": ["Measured at an unlisted temperature: a = 21.435 Å, b = 5.274 Å, c = 14.164 Å and β = 116.65° (Xu, Acta Crystallographica E, 2011; COD 2231175). The relaxed volume is 4.8% smaller. In the measured cell, the relaxed fractional coordinates put every atom but H within 0.12 Å of its measured place, and every H within 0.33 Å. A measured place of H is often rough, above all where it was found with X-rays, which hardly see H and put it too near the atom that it is bonded to."], "notes_on_the_results": {"notes": ["DFT reaches this structure both by itself and after a learned potential has taken the relaxation's first steps. No distortion of lower symmetry was looked for, except any that an order of spins or orbitals brings, so the crystal may be unstable against one.", "The lowest orders that were compared lie within 1 meV per magnetic atom of each other, so in this method the crystal would order only below about 10 K, if at all, unless other pairs of spins couple more strongly.", "The strongest bonds, judged by their lengths, form chains, and the shortest contact between those is O–H at 1.80 Å. Between atoms other than H it is O–N at 2.78 Å.", "The magnetic order is undecided, since the lowest states are too close to rank with confidence.", "The band gap runs from the top of the valence bands at the zone-boundary point k = (1, 0, 0) in the majority spin to the bottom of the conduction bands at Γ in the other. The least direct gap within one spin lies at the zone-boundary point k = (0.5, 0.5, −0.5). Here k is in the reciprocal axes of the conventional cell."]}, "run_times": {"relaxation_and_ground_state": ["The learned potential PET-MAD, first guess at the structure, which DFT may not use (70 atoms): 57 s on 4 vCPUs (AMD EPYC).", "r²SCAN+rVV10 single point, 14 runs: from 9 s (70 atoms, 24 k-points, light settings) to 42 s (140 atoms, 12 k-points, spin-polarised, light settings) on 16 vCPUs (AMD EPYC), summing to 5.5 min.", "r²SCAN+rVV10 relaxation, 4 runs (70 atoms, spin-polarised): from 37 s (12 k-points, 11 steps) to 72 s (24 k-points, 13 steps) on 16 vCPUs (AMD EPYC), summing to 3.4 min.", "r²SCAN+rVV10 single point with band energies, 2 runs (70 atoms, 60 k-points, spin-polarised): 50 s (bands at 25 k-points) and 60 s (bands at 35 k-points) on 16 vCPUs (AMD EPYC).", "Together these used 2.9 vCPU-hours."]}}